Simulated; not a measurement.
{"formula": "Ca2Zn3Ga4Si", "space_group": "P-4m2", "property": "electric field gradients and quadrupole couplings", "method": {"name": "r²SCAN", "program": "dft", "known_error": "In our tests on 74 crystals, 83 quadrupole couplings of various elements lay typically 10% from the measured ones, and within 25% four times in five, though small ones can be far off."}, "notes": ["The gradients are for atoms at rest. Vzz is the tensor's principal value of largest size. A coupling is the size of eQVzz/h, for the isotope's tabulated quadrupole moment Q (Stone, IAEA, INDC(NDS)-0833, 2021). A site's number counts its element's sites in the structure's order."], "caution": "Some of these results are doubtful; see the notes after them.", "structure": {"cell": {"a": 4.119, "c": 10.972}, "sites": [["Ca", "2g", 0, 0.5, 0.2524], ["Zn", "1a", 0, 0, 0], ["Zn", "2g", 0, 0.5, 0.6384], ["Ga", "1c", 0.5, 0.5, 0.5], ["Ga", "1d", 0, 0, 0.5], ["Ga", "2g", 0, 0.5, 0.8612], ["Si", "1b", 0.5, 0.5, 0]], "relaxed_in": "r²SCAN", "starting_structure": "a calculated one from the Alexandria database"}, "values": {"sites": {"Ca": {"Vzz_1e21_V_per_m2": 1.1, "asymmetry": 0.59, "isotope": "43Ca", "quadrupole_coupling_size_MHz": 1.08, "highest_NQR_line_MHz": 0.224}, "Zn1": {"Vzz_1e21_V_per_m2": -4.97, "asymmetry": 0.0, "isotope": "67Zn", "quadrupole_coupling_size_MHz": 14.7, "highest_NQR_line_MHz": 4.4}, "Zn2": {"Vzz_1e21_V_per_m2": -2.51, "asymmetry": 0.34, "isotope": "67Zn", "quadrupole_coupling_size_MHz": 7.41, "highest_NQR_line_MHz": 2.18}, "Ga1": {"Vzz_1e21_V_per_m2": -6.06, "asymmetry": 0.0, "Vzz_axis": "along c", "isotope": "69Ga", "quadrupole_coupling_size_MHz": 25.0, "highest_NQR_line_MHz": 12.5}, "Ga2": {"Vzz_1e21_V_per_m2": -6.99, "asymmetry": 0.0, "Vzz_axis": "along c", "isotope": "69Ga", "quadrupole_coupling_size_MHz": 28.9, "highest_NQR_line_MHz": 14.4}, "Ga3": {"Vzz_1e21_V_per_m2": 4.87, "asymmetry": 0.82, "Vzz_axis": "at right angles to c", "isotope": "69Ga", "quadrupole_coupling_size_MHz": 20.1, "highest_NQR_line_MHz": 11.1}, "Si": {"Vzz_1e21_V_per_m2": -2.38, "asymmetry": 0.0}}}, "ground_state": {"method": "r²SCAN", "program": "dft", "energy_above_hull_meV_per_atom": 53, "magnetic_order": "none"}, "notes_on_the_results": {"notes": ["By Löwdin's projections, Ga1's p orbital along the axis of Vzz holds 1.11 electrons, and the two across it 0.79 each on average; Ga2's p orbital along the axis of Vzz holds 1.13 electrons, and the two across it 0.78 each on average; Ga3's p orbital along the axis of Vzz holds 0.76 electrons, and the two across it 1.03 each on average. These counts move charge from anions to cations, so they compare only between sites with like neighbours, and to about 0.03 electron. In our tests such counts followed large changes of a gradient, but not always those of about 10%.", "At Ca, Zn1, Zn2 and Si, a coarser mesh of k-points may change the gradient by up to a quarter, or by 0.04 × 10²¹ V/m² where it is small.", "Where the asymmetry is near 1, Vzz's sign and axis say little."]}, "run_times": {"this_property": ["r²SCAN single point with electric field gradients (10 atoms, 2,000 k-points): 21 s on 16 vCPUs (Intel Xeon).", "r²SCAN single point with electric field gradients (10 atoms, 968 k-points): 92 s on 4 vCPUs (Intel Xeon).", "r²SCAN single point (10 atoms, 432 k-points): 69 s on 4 vCPUs (Intel Xeon).", "Together these used 16 vCPU-minutes."]}}